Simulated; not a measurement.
{"formula": "Li4Ta3NbO12", "space_group": "R3", "property": "point defect", "of": {"defect": "W on Ta's site", "site": ["Ta", "3a", 0, 0, 0.3905]}, "method": {"name": "HSE06 supercell at one k-point, with the atoms held where r²SCAN left them after a search in PBEsol, and corrected for its size", "program": "VASP 6.6.1, with our DFT code for the band gap and the permittivities, and pydefect 0.10.1 for the correction", "known_error": "Twenty donors' levels were 0.13 eV from measured ones on average, but the eight deeper than 0.1 eV were 0.3 off and the worst 1.2."}, "notes": ["Where W has a partly filled d or f shell, its levels are less sure, since its structures and spins are r²SCAN's, and a hybrid too can misplace such a shell.", "Each charge's spin was chosen in PBEsol, at a k-point that splits degenerate levels, so a higher one may be the true one. Only the nearest neighbours are listed, so longer bonds may be left out.", "The remaining notes are on the crystal's structure and ground state.", "In a wide-gap oxide of Ti, V, Nb, Ta, Mo or W, the gap in r²SCAN is typically 0 to 15% below the measured edge of absorption, by our tests."], "caution": "Some of these results are doubtful; see the notes after them.", "values": {"host_band_gap_eV": 5.18, "stable_charges": [1, 0, -1, -2], "transition_levels": [{"charges": "+1/0", "above_valence_band_eV": 4.12, "below_conduction_band_eV": 1.06}, {"charges": "0/-1", "above_valence_band_eV": 4.35, "below_conduction_band_eV": 0.83}, {"charges": "-1/-2", "above_valence_band_eV": 4.55, "below_conduction_band_eV": 0.63}]}, "structure": {"cell": {"a": 5.136, "c": 27.638}, "sites": [["Li", "3a", 0, 0, 0], ["Li", "3a", 0, 0, 0.2489], ["Li", "3a", 0, 0, 0.4987], ["Li", "3a", 0, 0, 0.7482], ["Ta", "3a", 0, 0, 0.1405], ["Ta", "3a", 0, 0, 0.3905], ["Ta", "3a", 0, 0, 0.8904], ["Nb", "3a", 0, 0, 0.6402], ["O", "9b", 0.0459, 0.7025, 0.3567], ["O", "9b", 0.0469, 0.3439, 0.1067], ["O", "9b", 0.0469, 0.3436, 0.6066], ["O", "9b", 0.0471, 0.703, 0.8567]], "relaxed_in": "r²SCAN", "starting_structure": "an ordered model of a disordered alloy, made by putting other elements into a structure from the Materials Project or the Crystallography Open Database and relaxing it with the learned potential PET-OMat"}, "ground_state": {"method": "r²SCAN", "program": "our DFT code", "energy_above_hull_meV_per_atom": 1, "magnetic_order": "none"}, "notes_on_the_results": {"notes": ["Charges from +1 to −3 were calculated, in a supercell of 80 atoms whose images lie 10.3 Å apart. There, at one mean-value k-point, away from Γ, VASP relaxed 19 defect structures with PBEsol, and then, with r²SCAN, the best at each charge that the defect held. A relaxation stops, often at its first step in the second functional, once it is predicted to gain under 4 meV more in the first or 8 meV in the second, and that gain is counted. One that runs out of steps may have up to 50 meV left. The size correction (after Kumagai and Oba) uses a static permittivity of 32 to 41 by axis. Of three sites it is on the one that is lowest at a charge of +1, by 0.09 and 0.12 eV in PBEsol. Its other charges were started only there, and on another site its levels may differ.", "VASP then ran HSE06 on four of the defect's structures and on the perfect cell, with the atoms held. Those are the states that were stable in r²SCAN or might become so, and the hybrid hasn't tested any other charge. The valence-band top is the perfect cell's highest level, moved by r²SCAN's step from its k-point to the true top, and the gap of 5.2 eV is HSE06's by our DFT code. These values leave out spin–orbit coupling, which narrows the ground state's gap by 0.08 eV.", "As the Fermi level rises through the gap, the defect's charge goes from +1 to 0, then −1, then −2. (+1/0) lies 4.12 eV above the valence-band top and 1.06 eV below the conduction-band bottom. (0/−1) lies 4.35 eV above the valence-band top and 0.83 eV below the conduction-band bottom. (−1/−2) lies 4.55 eV above the valence-band top and 0.63 eV below the conduction-band bottom.", "Counting from the valence-band top, the study from r²SCAN's energies, in the same gap, has (+1/0) at 4.19 eV; (0/−1) at 4.33 eV; (−1/−2) at 4.46 eV.", "At a charge of +1, it has 6 O at 1.82 to 2.04 Å, where Ta had 6 O at 1.90 to 2.09 Å. At a charge of 0, with one unpaired electron and 72% of the atoms' spin on one W, it has 6 O at 1.83 to 2.04 Å, where Ta had 6 O at 1.90 to 2.09 Å. At a charge of −1, with two unpaired electrons and 64% of the atoms' spin on one W, it has 6 O at 1.91 to 2.04 Å, where Ta had 6 O at 1.90 to 2.09 Å. At a charge of −2, with three unpaired electrons and 54% of the atoms' spin on one W, it has 6 O at 1.94 to 2.05 Å, where Ta had 6 O at 1.90 to 2.09 Å.", "At a charge of −1, HSE06 leaves a force of 1.0 eV/Å, net of any in the perfect cell, on an atom, so that state might gain up to some tenths of an eV by relaxing.", "The charges 0 and −1 are stable by 0.11 eV at most, which is within this method's error, so they may not all be stable. In the study in r²SCAN, the last electron at a charge of −2 is bound hardly more deeply, if at all, than one that traps itself in the perfect crystal, which gains 0.65 eV with its self-interaction avoided. So it may belong or pass to the host, and that charge may not be stable. In such a compound of Nb and Ta, HSE06's gap may be too wide as well as too narrow, and the levels' depths err with it."]}, "run_times": {"this_property": ["Our DFT code, r²SCAN single point (20 atoms, 49 k-points): 9 s on 4 vCPUs (AMD EPYC).", "Our DFT code, HSE06 single point with band energies (20 atoms, 32 k-points, bands at 4 k-points): 54 s on 16 vCPUs (AMD EPYC).", "Our DFT code, r²SCAN single point with band energies (20 atoms, 108 k-points, bands at 4 k-points): 15 s on 4 vCPUs (AMD EPYC).", "Our DFT code, r²SCAN DFPT Γ-point phonons, permittivity and Born charges with their ground state (20 atoms, 49 k-points, 49-point k-mesh for the density and further k-points of its own for the field's response): 32 s on 16 vCPUs (AMD EPYC).", "pydefect, finite-size charge corrections, 23 runs: 2 to 3 s each on 4 vCPUs, summing to 51 s.", "Its runs, timed or not, include those on the perfect crystal, and the semilocal search for the defect's structures."]}}